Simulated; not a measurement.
{"material": "amorphous Ta₅₇Bi₂₂Hf₂₁ oxide", "family": "optical oxide films and glasses", "design": {"base": "Ta", "second": "Bi", "second_percent": 22, "third": "Hf", "third_percent": 21, "fourth": null, "fourth_percent": 0}, "nominal_atomic_percent": {"Bi": 6.93, "Hf": 6.61, "O": 68.5, "Ta": 17.95}, "method": "One cell of this glass, which learned potentials quenched from the melt and DFT then relaxed. One cell's values scatter about the glass's. Springs kept the hot anions from pairing. So fast a quench leaves more disorder than a real glass has, and the composition may really crystallise or unmix. VASP then calculated the cells in r²SCAN+rVV10 at one k-point, without spin. A cell counts as relaxed if no force is over 0.15 eV/Å. A learned potential proposes how the ions follow a strain or a field, and directions in which it slides are pinned. That can leave one cell's modulus a fifth too high. The moduli are Voigt's averages, an upper bound. Neighbours are counted within 1.32 times the cation's usual distance to its three nearest anions, and their means are over the cations. The mean bond length averages each kind of bond's median. The formation energy is from the elements' crystals and molecules, whose runs had their own cutoff and k-meshes, with no correction. The electrons' responses are plain r²SCAN's. The spectrum is of independent electrons on a finer mesh, with the empty bands raised by HSE06's shift. Tauc's line is fitted where α is 30,000 to 200,000 per cm, and no gap is given where it ends well below the cells' lowest transitions. The index is at 633 nm, from ε∞ in a finite field, with that spectrum's dispersion.", "check_against_measurements": {"summary": "Against measurements on dense films and bulk glasses of oxides and oxynitrides, this method's mean error, and its root-mean-square error in a change, were: density 1% low and 5% (45 cases); Young's modulus 18% low and 21% (29 cases); index 1% high and 3% (34 cases); dielectric constant κ 3% low and 37% (76 cases); Tauc gap 13% low and 23% (31 cases, and 1 with no value). Over amorphous materials of all sorts, they were 1% high and 2% for 50 bond lengths, and 1% high and 13% for 53 coordination numbers. No formation energy or thermal conductivity was compared.", "properties": {"density": {"bar": "met", "least_change_taken_as_resolved": "12%"}, "Young's modulus": {"bar": "missed, with an error in a change of 21% (23% among films), against a bar of 11% and 64% for predicting no change", "least_change_taken_as_resolved": "26%"}, "refractive index": {"bar": "missed, with an error in a change of 4.1% among films, against a bar of 3.5% and 19% for predicting no change", "least_change_taken_as_resolved": "7%"}, "dielectric constant κ": {"bar": "missed, with an error in a change of 37% (45% among films), against a bar of 15% and 90% for predicting no change", "least_change_taken_as_resolved": "57%"}, "Tauc gap": {"bar": "missed, with an error in a change of 23%, against a bar of 9% and 39% for predicting no change", "least_change_taken_as_resolved": "26%"}, "mean bond length": {"bar": "missed, with an error in a change of 2.7% among films, against a bar of 2% and 22% for predicting no change", "least_change_taken_as_resolved": "4%"}, "mean coordination number": {"bar": "missed, with an error in a change of 13% (15% among films), against a bar of 10% and 69% for predicting no change", "least_change_taken_as_resolved": "17%"}}}, "atoms_in_the_cell": {"Bi": 6, "Hf": 7, "O": 68, "Ta": 18}, "density_g_per_cm3": 8.347, "youngs_modulus_gpa": 99.485, "mean_coordination": 5.839, "mean_bond_length_angstrom": 2.07, "formation_energy_ev_per_atom": -2.951, "bulk_modulus_gpa": 83.085, "shear_modulus_gpa": 38.251, "failures": [], "structure_from_the_learned_potential": {"cubic_cell_side_angstrom": 11.127, "positions_angstrom": {"Bi": [[0.601, 8.408, 8.273], [6.187, 5.702, 5.213], [4.164, 10.451, 7.254], [8.155, 7.983, 2.344], [7.668, 0.673, 2.771], [2.377, 11.095, 3.773]], "Hf": [[10.916, 6.127, 0.146], [10.466, 2.907, 4.106], [10.568, 6.048, 4.019], [6.202, 5.333, 8.697], [3.195, 5.704, 7.794], [2.393, 4.456, 4.601], [6.08, 10.796, 10.982]], "O": [[7.034, 7.539, 5.686], [4.155, 6.101, 0.746], [3.819, 6.029, 4.805], [8.3, 3.412, 0.434], [8.465, 1.443, 7.256], [6.667, 1.359, 0.961], [2.337, 4.517, 6.564], [2.173, 7.373, 6.758], [1.775, 1.313, 1.042], [6.524, 9.977, 1.758], [0.492, 10.08, 6.875], [1.878, 3.315, 9.07], [3.615, 3.207, 0.293], [5.957, 1.464, 3.874], [10.785, 7.378, 2.343], [6.395, 2.961, 6.231], [0.962, 4.38, 0.766], [8.446, 6.036, 3.382], [10.73, 1.216, 5.217], [8.775, 10.397, 6.266], [4.131, 10.914, 0.437], [10.313, 4.466, 2.697], [4.785, 8.508, 0.373], [6.101, 7.639, 3.004], [10.754, 5.002, 9.697], [9.248, 0.024, 0.89], [10.169, 7.777, 10.295], [2.655, 9.117, 10.066], [7.515, 6.629, 9.491], [7.472, 8.981, 7.775], [0.291, 4.463, 4.995], [4.256, 8.818, 5.641], [10.407, 2.231, 10.477], [7.755, 0.899, 9.753], [4.173, 10.325, 3.148], [2.674, 0.808, 9.56], [5.799, 10.575, 8.947], [1.689, 7.124, 0.699], [3.384, 7.795, 2.832], [7.569, 9.331, 10.499], [1.671, 9.049, 4.239], [9.39, 10.487, 8.747], [10.0, 3.671, 7.603], [6.44, 4.488, 2.258], [5.273, 1.798, 10.038], [4.153, 1.726, 7.505], [9.994, 7.262, 5.411], [9.685, 7.986, 7.716], [1.479, 6.456, 3.883], [7.347, 3.498, 8.815], [4.653, 6.803, 9.299], [3.568, 0.422, 5.469], [5.942, 4.324, 10.748], [4.333, 4.212, 8.733], [8.582, 9.074, 4.068], [5.099, 5.951, 7.045], [1.689, 9.737, 1.619], [9.085, 5.771, 0.837], [11.115, 1.419, 8.158], [3.385, 4.195, 2.557], [3.889, 3.107, 4.882], [6.063, 0.133, 6.532], [2.107, 6.485, 9.347], [8.812, 2.588, 2.841], [0.41, 10.61, 10.416], [1.361, 2.851, 3.329], [8.901, 3.66, 5.173], [7.513, 5.211, 7.038]], "Ta": [[1.48, 8.034, 2.37], [7.013, 2.619, 10.491], [2.04, 3.138, 1.507], [2.315, 10.853, 11.056], [5.094, 1.836, 5.454], [8.234, 3.412, 6.887], [4.952, 8.892, 2.215], [8.484, 8.178, 9.356], [7.437, 10.937, 7.934], [3.394, 7.394, 10.531], [8.604, 8.443, 5.918], [3.688, 2.431, 9.14], [9.906, 0.381, 10.388], [10.367, 0.335, 6.845], [2.956, 7.711, 5.043], [8.447, 4.441, 2.062], [4.823, 4.502, 1.207], [0.01, 3.268, 9.057]]}}, "structure_relaxed_by_dft": {"cubic_cell_side_angstrom": 11.086, "positions_angstrom": {"Bi": [[0.615, 8.34, 8.29], [6.148, 5.668, 5.148], [4.111, 10.432, 7.259], [8.121, 7.939, 2.32], [7.691, 0.606, 2.751], [2.308, 11.078, 3.749]], "Hf": [[10.857, 6.115, 0.183], [10.444, 2.878, 4.098], [10.517, 6.007, 4.035], [6.192, 5.323, 8.65], [3.184, 5.66, 7.777], [2.396, 4.43, 4.58], [6.04, 10.776, 10.925]], "O": [[6.997, 7.522, 5.634], [4.143, 6.073, 0.753], [3.818, 6.006, 4.757], [8.293, 3.412, 0.437], [8.439, 1.447, 7.207], [6.668, 1.357, 0.957], [2.356, 4.458, 6.54], [2.178, 7.328, 6.743], [1.747, 1.293, 1.02], [6.506, 9.941, 1.747], [0.525, 10.04, 6.878], [1.879, 3.33, 9.047], [3.599, 3.187, 0.281], [5.963, 1.421, 3.841], [10.713, 7.332, 2.332], [6.382, 2.964, 6.186], [0.945, 4.378, 0.744], [8.409, 6.004, 3.406], [10.738, 1.198, 5.21], [8.748, 10.372, 6.233], [4.103, 10.871, 0.451], [10.297, 4.447, 2.683], [4.754, 8.477, 0.369], [6.061, 7.601, 3.003], [10.656, 5.002, 9.679], [9.221, 0.026, 0.882], [10.151, 7.765, 10.256], [2.629, 9.073, 10.004], [7.491, 6.613, 9.47], [7.433, 8.951, 7.728], [0.308, 4.431, 4.985], [4.25, 8.804, 5.631], [10.377, 2.247, 10.491], [7.747, 0.905, 9.695], [4.141, 10.312, 3.143], [2.67, 0.787, 9.498], [5.756, 10.546, 8.898], [1.686, 7.101, 0.711], [3.362, 7.774, 2.827], [7.534, 9.324, 10.45], [1.638, 9.019, 4.239], [9.357, 10.426, 8.697], [9.989, 3.666, 7.56], [6.414, 4.451, 2.284], [5.263, 1.767, 10.015], [4.162, 1.721, 7.474], [9.99, 7.285, 5.384], [9.64, 7.947, 7.683], [1.465, 6.434, 3.867], [7.338, 3.482, 8.769], [4.632, 6.766, 9.263], [3.524, 0.441, 5.448], [5.934, 4.314, 10.716], [4.347, 4.188, 8.711], [8.55, 9.086, 4.034], [5.075, 5.929, 7.012], [1.667, 9.713, 1.62], [9.018, 5.776, 0.862], [11.026, 1.4, 8.204], [3.353, 4.178, 2.536], [3.889, 3.084, 4.827], [6.041, 0.139, 6.486], [2.076, 6.444, 9.326], [8.811, 2.55, 2.825], [0.399, 10.549, 10.353], [1.362, 2.812, 3.316], [8.883, 3.697, 5.124], [7.501, 5.216, 7.006]], "Ta": [[1.448, 8.002, 2.387], [6.991, 2.63, 10.46], [2.014, 3.12, 1.486], [2.285, 10.792, 11.006], [5.092, 1.807, 5.414], [8.214, 3.419, 6.85], [4.92, 8.876, 2.217], [8.459, 8.166, 9.313], [7.408, 10.912, 7.883], [3.378, 7.352, 10.506], [8.564, 8.421, 5.884], [3.677, 2.422, 9.116], [9.864, 0.404, 10.328], [10.343, 0.316, 6.84], [2.955, 7.694, 5.026], [8.422, 4.406, 2.082], [4.806, 4.47, 1.222], [0.004, 3.28, 9.048]]}}, "run_times": ["melt and quench on the learned potential PET-MAD-S 1.6 (with VASP's single points, to correct its pressure), 6 runs (98 to 102 atoms): 5,187 to 6,196 s each on 4 vCPUs (AMD EPYC, Intel Xeon).", "r²SCAN+rVV10 relaxation in VASP, 6 runs (98 to 102 atoms): 388 to 2,927 s each on 16 vCPUs (AMD EPYC, Intel Xeon).", "r²SCAN response to a field in VASP, 4 runs (98 to 102 atoms): 1,779 to 2,585 s each on 16 vCPUs (AMD EPYC).", "r²SCAN response to a field in VASP (again, by damped steps, as the Born charges had missed their sum rule), 4 runs (98 to 102 atoms): 2,882 to 4,777 s each on 16 vCPUs (AMD EPYC).", "r²SCAN+rVV10 force constants in VASP, 4 runs (98 to 102 atoms): 646 to 2,069 s each on 16 vCPUs (AMD EPYC, Intel Xeon).", "r²SCAN+rVV10 elastic constants in VASP, 6 runs (98 to 102 atoms): 1,179 to 1,791 s each on 16 vCPUs (AMD EPYC).", "HSE06 levels in VASP, 4 runs (98 to 102 atoms): 235 to 351 s each on 16 vCPUs (AMD EPYC, Intel Xeon).", "r²SCAN optical spectrum in VASP, 4 runs (98 to 102 atoms): 529 to 1,236 s each on 16 vCPUs (AMD EPYC, Intel Xeon)."]}